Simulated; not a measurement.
{"formula": "Sr2BN2Cl", "space_group": "Pnma", "property": "Seebeck coefficient against doping and temperature", "of": {"carriers": "holes"}, "method": {"name": "Boltzmann equation at a constant relaxation time, on r²SCAN's bands with spin–orbit coupling", "program": "The DFT code and BoltzTraP2 26.3.1", "known_error": "In our only tests with gaps over 1 eV in r²SCAN, on three oxides and TiCoSb, whose gaps reach 2.2 eV, it fell short of all 14 measured coefficients, typically by a third. Our checks add no k-points between the lines that a note describes, so a value can occasionally be off by several times what they show, above all where many bands cross near an edge, as in a supercell."}, "notes": ["Each mass is that of one parabolic band with as many holes and the same conductivity or Seebeck coefficient.", "The values without an axis are for grains of all orientations side by side.", "While one sign of carrier conducts, the coefficient depends on how the relaxation time changes with energy, and not on its length. The second set of values has scattering in proportion to the density of states, which in doped crystals missed measurements by more, nearly always falling short, and sometimes had the wrong sign.", "Doping only moves the Fermi level in the static crystal's bands, which is crude at 10²¹ per cm³. Phonon drag and polarons are left out, and whether the crystal can be so doped or so heated isn't calculated.", "The remaining notes are on the crystal's structure and ground state.", "The gap in r²SCAN is typically 20 to 30% too narrow, by our tests."], "caution": "Some of these results are doubtful; see the notes after them.", "values": {"net_doping_per_cm3": [1e+18, 1e+19, 1e+20, 1e+21], "seebeck_coefficient_microvolt_per_K": {"300 K": [688, 490, 294, 117], "600 K": [773, 575, 377, 185], "900 K": [822, 623, 425, 230]}, "seebeck_coefficient_with_scattering_by_density_of_states_microvolt_per_K": {"300 K": [627, 429, 234, 64], "600 K": [718, 520, 322, 131], "900 K": [776, 578, 380, 186]}, "seebeck_coefficient_by_axis_microvolt_per_K": {"a": {"300 K": [695, 497, 301, 121], "600 K": [773, 575, 377, 183], "900 K": [819, 621, 422, 226]}, "b": {"300 K": [684, 485, 290, 110], "600 K": [766, 567, 370, 177], "900 K": [810, 611, 413, 217]}, "c": {"300 K": [647, 449, 253, 85], "600 K": [783, 585, 389, 215], "900 K": [856, 657, 460, 270]}}, "conductivity_over_relaxation_time_1e18_per_ohm_m_s": {"300 K": [0.0099, 0.099, 0.97, 7.9], "600 K": [0.0058, 0.058, 0.57, 4.9], "900 K": [0.0037, 0.037, 0.37, 3.3]}, "conductivity_over_relaxation_time_by_axis_1e18_per_ohm_m_s": {"a": {"300 K": [0.022, 0.22, 2.2, 19], "600 K": [0.013, 0.13, 1.3, 11], "900 K": [0.0085, 0.085, 0.84, 7.7]}, "b": {"300 K": [0.0043, 0.043, 0.42, 3.3], "600 K": [0.0024, 0.024, 0.23, 2.0], "900 K": [0.0015, 0.015, 0.14, 1.3]}, "c": {"300 K": [0.0033, 0.032, 0.3, 1.8], "600 K": [0.0016, 0.016, 0.16, 1.3], "900 K": [0.0012, 0.012, 0.11, 1.1]}}, "fermi_level_below_the_valence_band_top_eV": {"300 K": [-0.15, -0.09, -0.02, 0.06], "600 K": [-0.36, -0.24, -0.12, 0.01], "900 K": [-0.6, -0.42, -0.25, -0.06]}, "conductivity_mass_in_electron_masses": {"300 K": [2.8, 2.8, 2.9, 3.6], "600 K": [4.9, 4.9, 5.0, 5.7], "900 K": [7.6, 7.6, 7.7, 8.4]}, "seebeck_mass_in_electron_masses": {"300 K": [4.5, 4.5, 4.5, 4.4], "600 K": [4.4, 4.4, 4.3, 4.2], "900 K": [4.2, 4.2, 4.2, 4.1]}, "highest_power_factor_over_relaxation_time_1e10_W_per_m_K2_s": {"300 K": 12, "600 K": 17, "900 K": 18}, "doping_at_that_power_factor_per_cm3": {"300 K": 5e+20, "600 K": 1e+21, "900 K": 1e+21}, "seebeck_coefficient_at_that_power_factor_microvolt_per_K": {"300 K": 166, "600 K": 188, "900 K": 230}, "gap_of_these_bands_eV": 3.22}, "structure": {"cell": {"a": 12.43, "b": 4.177, "c": 9.222}, "sites": [["Sr", "4c", 0.0876, 0.25, 0.1171], ["Sr", "4c", 0.1703, 0.25, 0.5596], ["B", "4c", 0.3338, 0.25, 0.3285], ["N", "4c", 0.2856, 0.25, 0.199], ["N", "4c", 0.3773, 0.25, 0.4624], ["Cl", "4c", 0.4376, 0.25, 0.8549]], "relaxed_in": "r²SCAN", "starting_structure": "a measured one from the Crystallography Open Database"}, "ground_state": {"method": "r²SCAN", "program": "dft", "energy_above_hull_meV_per_atom": 0, "magnetic_order": "none"}, "notes_on_the_results": {"notes": ["The bands have a gap of 3.22 eV, against a gap of 3.22 eV without spin–orbit coupling.", "The sums count the calculated bands' states within 1.2 eV of the band edges, with BoltzTraP2's limit on the Fermi function's argument (fd._FD_XMAX) set to 60. For the second set, our script finds the mean squared velocity at each energy in bins of 0.005 meV, on up to eight randomly shifted k-meshes.", "BoltzTraP2 interpolated the bands from 531 k-points that symmetry leaves distinct, and misses further points near the edges by about 1 meV. The crystal's lattice planes lie up to 12.4 Å apart, so each k-point near a band edge was put on a line of 16 across the zone, at right angles to those planes. As a check, the sums were repeated with lines of half as many, and with a Fourier series that is smoother from one line to the next, each time with other random shifts. That changes the given tables of Seebeck coefficients and conductivities by 3% or less, with a coefficient's size taken as at least 86 μV/K and at most 500.", "The highest power factor is sought among the dopings of 10¹⁷ to 10²¹ per cm³ that give the coefficient the carriers' own sign, and leave the Fermi level within 0.5 eV of the gap. At 900 K it is still rising at one of those limits."]}, "run_times": {"this_property": ["r²SCAN+SOC single point with band energies, 3 runs (24 atoms, 20 k-points): from 31 s (bands at 24 k-points) to 89 s (bands at 97 k-points) on 16 vCPUs (AMD EPYC), summing to 2.6 min.", "r²SCAN+SOC single point with band energies, 2 runs (24 atoms, 20 k-points): 3.1 min (bands at 214 k-points) and 9.7 min (bands at 213 k-points) on 16 vCPUs (Intel Xeon).", "BoltzTraP2, band interpolation and Boltzmann transport, 3 runs (24 atoms, 12 bands): from 9 s (289 irreducible k-points) to 12 s (531 irreducible k-points) on 4 vCPUs (AMD EPYC), summing to 33 s.", "Together these used 4.1 vCPU-hours."]}}